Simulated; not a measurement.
{"property": "binding of a point defect to a dislocation", "host": "GaSb", "host_structure": "zinc-blende", "dislocation": "90° Shockley partial", "burgers_vector": "1/6⟨112⟩, 2.50 Å long", "line": "⟨110⟩", "glide_plane": "{111}", "core": "Sb core", "form": "glide set, with the double-period reconstruction", "defect": "N in place of Sb", "series": ["Substitutes for Sb, and its vacancy, at the 90° Shockley partial (Sb core; double period) in GaSb, by defect", "N in place of Sb at the dislocations of GaSb, by dislocation"], "definition": "The defect's energy in the perfect crystal less that at its best place found at the core, each over the same cell without it, so that a positive value means attraction. The defect is defined by the atoms added and removed, and may take any shape. The main value has the Fermi level at the middle of each method's own gap, and on each side the charge that HSE06 makes stable there, among those found. The cores' own bands keep their filling.", "cell": "A periodic cell of 576 atoms, 17.3 Å long along the line, has two straight dislocations of opposite sign, joined by a ribbon of intrinsic stacking fault. Each lies 21 Å from the nearest other, and the cell was strained to cancel its mean stress, except along the line. The two cores are chemically unlike, and can carry opposite charges, which shifts each one's electrostatic potential. One dislocation takes the defect.", "method": "Plane-wave PAW DFT in our DFT code, at 0 K, with no vibrations or spin–orbit coupling. Every run has a cutoff of 330 eV (the middle of its fade, and below the program's default for many elements), with our DFT code's larger frozen core for Sb, and Gaussian smearing of 0.01 eV. r²SCAN relaxed the structures, at its own lattice. The values in HSE06 and a dielectric-dependent r²SCAN hybrid (6.4% exact exchange, which is 1/ε∞ in r²SCAN) are single points on those. Each supercell's energy follows our DFT code's search for lower electronic states, magnetic ones included. The reference is a perfect supercell of 576 atoms with the same length along the line. Forces are under 0.02 eV/Å, at the k-point (¼, ¼, ¼). Charged cells have Kumagai and Oba's correction, with r²SCAN's static permittivity (a mean of 16.8), and the two cells are aligned by the potential at the atoms farthest from the cores. A charge counts only where our own test finds its carriers bound to the defect, and not spread through the cell or along a core. A carrier that only a hybrid's own relaxation would trap is missed.", "search": "At the core the learned potential PET-MAD made 64 relaxations, from unlike sites and from random leaps. At each charge of the main search another learned potential relaxed 44 starts. DFT relaxed 17 structures: the lowest of those and some sites picked for their strain or bonding, and at other charges its own lowest and some with a bond opened. The perfect crystal was searched likewise, with 5 in DFT.", "known_errors": "This kind of calculation missed its small check against measurements. In Si, r²SCAN binds neutral O 44% and neutral B 90% more strongly than measured, and neutral Au 53% more weakly, though measurements average over sites. A weaker check of sites, mostly against images of nitride alloys, passed with 9 of 10: in eight cases in GaN, AlN and diamond (four from one experiment) r²SCAN puts the solute on the observed side of the core, as its size alone would, and in GaN it picks the dislocation that gathers more Al, but not the one that gathers more Mg. Binding energies in other hosts, and the charge levels, are unchecked. In 15 repeats, a cell with 1.8 times the atoms changed r²SCAN's binding by 0.025 eV (3%) on average, and by up to 0.08 eV (20%) for a charged dopant in GaAs. In 5, a longer line changed it by 0.016 eV (1%) on average. In 29 random cases, two searches from different seeds, one twice as wide and neither with exchanges of atoms, gave main values within 0.05 eV in 25. For a vacancy and an interstitial in SiC they differed by 0.6 and 0.7 eV (19 and 66%). In 6 cases the energy at some charge differed by over 0.1 eV, so the other charges and the levels are less sure. On 67 bindings in 14 semiconductors, r²SCAN in VASP differed by 0.024 eV (2%) on average, and at most by 0.18 eV (43%), for Cu in InP. That leaves out five in which VASP ended in another spin state, and those in which it gave no value. In 58 tests of r²SCAN, PBEsol and RPBE on small cells, these settings gave forces within 0.5% of those at 600 eV with the default cores.", "doubts": ["A charged defect's binding here includes the electrostatic potential of a charged line, which depends on the distance to the other core, and in a real crystal on its screening.", "Some of these results are doubtful; see the notes after them."], "charge": {"at_the_core": -2, "in_the_perfect_crystal": 0}, "binding_energy_eV": {"r²SCAN": 1.23, "HSE06": 1.25, "dielectric-dependent r²SCAN hybrid": 1.33}, "agreement": "All find attraction. They span 0.10 eV, or 8% of their mean size.", "by_charge": {"+2": {"r²SCAN at the core": "leaves holes in a band", "r²SCAN in the perfect crystal": "leaves holes in a band"}, "0": {"r²SCAN at the core": "4 Ga at 2.02–2.07 Å, 0.0 μB", "r²SCAN in the perfect crystal": "4 Ga at 2.08–2.09 Å, 0.0 μB", "binding_eV": {"r²SCAN": 1.0, "HSE06": 1.05}}, "−1": {"r²SCAN at the core": "not calculated", "r²SCAN in the perfect crystal": "4 Ga at 2.07–2.08 Å, 1.0 μB, and metastable, as freeing carriers to a band gains 0.19 eV"}, "−2": {"r²SCAN at the core": "3 Ga at 1.87–1.92 Å, 0.0 μB", "r²SCAN in the perfect crystal": "4 Ga at 2.06–2.07 Å, 0.0 μB, and metastable, as freeing carriers to a band gains 0.51 eV"}}, "charge_levels": {"about": "Transitions between the charges that count, in eV above the perfect crystal's valence edge, so with no shallow, hydrogen-like ones. HSE06 has only the charges that r²SCAN makes stable, or nearly so, in or near its gap, at the core or in the crystal. The core's are given only within the window in which the clean core stays neutral, as judged by the clean array's bands and by opening a bond to trap two carriers. Here it's narrowed by a deeper trap, which separate runs found by relaxing a guest's charged form without the guest.", "r²SCAN": {"crystal's_gap": 0.42, "in_the_perfect_crystal": "none found", "window": [0.07, 0.2], "at_the_core": "none found", "binding_eV_with_the_Fermi_level_at_the_window's_ends": [1.0, 1.22]}, "HSE06": {"crystal's_gap": 0.78, "in_the_perfect_crystal": "none found", "window": [0.1, 0.42], "at_the_core": {"0/−2": 0.29}, "binding_eV_with_the_Fermi_level_at_the_window's_ends": [1.05, 1.31]}}, "by_place": {"about": "r²SCAN's binding at each unlike place that it relaxed, with the charge 0 there and in the perfect crystal. It leaves out 4 where the defect didn't hold that charge or the other dislocation changed, which may be lower.", "columns": ["x from the core's middle (Å)", "y", "the clean site's volume (% over the crystal's)", "nearest atoms", "binding (eV)"], "rows": [[-2.2, -4.4, -5.3, "4 Ga at 2.02–2.07 Å", 1.0], [1.4, -4.4, -4.8, "4 Ga at 2.03–2.07 Å", 0.83], [-9.8, 10.0, 0.2, "4 Ga at 2.09 Å", -0.02, "between the dislocations"]]}, "structures_in_r²SCAN": {"about": "Of the main states. Atoms are given in Å from the guest, with z along the line, and at the core y normal to {111}. The crystal's nearest neighbours are 2.66 Å apart. A Löwdin charge depends on its basis, and suits only a comparison of the two places.", "clean_core": {"period_ang": 8.67, "in_8.67_ang_of_line": {"rings_of_3_4_5_or_7_atoms": {"5": 4, "7": 8}, "atoms_without_their_four_usual_neighbours": {"Sb bonded to 3 Ga and 1 Sb": 4}}, "shortest_and_longest_bonds_ang": {"Ga–Sb": [2.6, 2.78], "Sb–Sb": [2.91, 2.91]}, "least_and_greatest_bond_angle_deg": [95, 134]}, "at_the_core": {"ang_from_the_core's_middle": 1.1, "side": "the extra half-plane's (compressed)", "clean_site's_Voronoi_volume_percent_over_the_crystal's": 6.0, "clean_site's_neighbours": {"Ga": 3, "Sb": 1}, "electron's_potential_energy_at_the_clean_site_over_the_far_atoms'_eV": -0.55, "nearest_atoms": "3 Ga at 1.87–1.92 Å", "ang_off_its_site": 1.0, "host_atoms_that_moved_over_0.3_bonds": 1, "Lowdin_charge_e": -0.8, "moment_added_to_the_cell_muB": 0.0, "charge_correction_eV": 0.14, "atoms": ["N 0.00 0.00 0.00", "Ga 0.53 0.99 1.49", "Ga -0.68 0.91 -1.53", "Ga -0.05 -1.92 0.09", "Sb -2.93 0.32 2.26", "Sb 3.09 0.25 2.06", "Sb 0.57 0.12 -3.72", "Sb -3.24 0.31 -2.03", "Sb -2.42 -3.16 0.08", "Sb 1.11 -3.31 -1.94", "Sb 1.03 -3.16 2.24", "Sb 3.19 0.14 -2.44", "Sb -0.14 3.63 -1.98", "Sb -0.02 3.62 2.15", "Ga 4.19 1.21 -0.13", "Ga -4.36 1.19 0.21", "Ga 3.50 -2.39 2.16", "Ga -3.63 -2.32 -2.08"]}, "in_the_perfect_crystal": {"nearest_atoms": "4 Ga at 2.08–2.09 Å", "ang_off_its_site": 0.0, "host_atoms_that_moved_over_0.3_bonds": 0, "Lowdin_charge_e": -0.69, "moment_added_to_the_cell_muB": 0.0, "relaxation_volume_from_the_cell's_pressure_ang3": -47.6, "atoms": ["N 0.00 0.00 0.00", "Ga 0.00 -2.08 0.00", "Ga 1.96 0.69 0.00", "Ga -0.98 0.69 1.71", "Ga -0.98 0.69 -1.71", "Sb 1.20 -3.40 2.09", "Sb 1.20 -3.40 -2.09", "Sb 3.60 0.00 -2.09", "Sb 3.60 0.00 2.09", "Sb -1.20 3.40 2.08", "Sb 2.40 3.40 0.00", "Sb -1.20 3.40 -2.08", "Sb -2.41 -3.40 0.00", "Sb -3.61 0.00 -2.08", "Sb -3.61 0.00 2.08", "Sb 0.00 0.00 4.19", "Sb 0.00 0.00 -4.19"]}}, "notes_on_the_results": {"doubts": ["In r²SCAN the clean cell would itself take up charge at that Fermi level, so the neutral line isn't the true reference there.", "Our DFT code warned of gap_may_close in HSE06 and the dielectric-dependent r²SCAN hybrid."]}, "run_times": ["r²SCAN relaxation of the host alone in the dipole's cell, with a search for lower electronic states, in our DFT code (576 atoms): 64 s on one H100.", "a search of a defect's sites and shapes, with the learned potential PET-MAD, 2 runs (576 atoms): 144 to 596 s each on 16 vCPUs (AMD EPYC, Intel Xeon).", "r²SCAN relaxation of the defect in the dipole's cell, with a search for lower electronic states, in our DFT code, 17 runs (576 atoms): 64 to 136 s each on one H100.", "relaxations with a learned potential, and not DFT, 7 runs (576 atoms): 4 to 11 s each on one shared H100.", "r²SCAN relaxation of the host after the guest has left, in the dipole's cell, with a search for lower electronic states, in our DFT code, 2 runs (576 atoms): 67 to 79 s each on one H100.", "HSE06 single point of the defect in the dipole's cell, with a search for lower electronic states, in our DFT code, 2 runs (576 atoms): 147 to 152 s each on one H100.", "HSE06 single point of the host alone in the dipole's cell, with a search for lower electronic states, in our DFT code (576 atoms): 132 s on one H100.", "r²SCAN relaxation of carriers that the clean core traps, in the dipole's cell, with a search for lower electronic states, in our DFT code, 2 runs (576 atoms): 67 to 74 s each on one H100.", "HSE06 single point of carriers that the clean core traps, in the dipole's cell, with a search for lower electronic states, in our DFT code (576 atoms): 142 s on one H100.", "dielectric-dependent r²SCAN hybrid single point of the defect in the dipole's cell, with a search for lower electronic states, in our DFT code (576 atoms): 179 s on one H100.", "dielectric-dependent r²SCAN hybrid single point of the host alone in the dipole's cell, with a search for lower electronic states, in our DFT code (576 atoms): 180 s on one H100.", "r²SCAN relaxation of the host alone in the perfect supercell, with a search for lower electronic states, in our DFT code (576 atoms): 57 s on one H100.", "r²SCAN relaxation of the defect in the perfect supercell, with a search for lower electronic states, in our DFT code, 5 runs (576 atoms): 61 to 97 s each on one H100.", "HSE06 single point of the defect in the perfect supercell, with a search for lower electronic states, in our DFT code, 3 runs (576 atoms): 148 to 152 s each on one H100.", "HSE06 single point of the host alone in the perfect supercell, with a search for lower electronic states, in our DFT code (576 atoms): 136 s on one H100.", "dielectric-dependent r²SCAN hybrid single point of the defect in the perfect supercell, with a search for lower electronic states, in our DFT code (576 atoms): 177 s on one H100.", "dielectric-dependent r²SCAN hybrid single point of the host alone in the perfect supercell, with a search for lower electronic states, in our DFT code (576 atoms): 161 s on one H100."]}